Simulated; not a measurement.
{"material": "amorphous SiO₂/largely crystalline HfO₂ with an oxide layer of 75% Ti and 25% Dy", "family": "dipole layers between amorphous silica and largely crystalline hafnia", "design": {"dopant": "Dy", "codopant": "Ti", "share": 75}, "added_cations_1e14_per_cm2": {"Dy": 1.81, "Ti": 5.44}, "method": "Learned potentials made this structure. NEP89 quenched the two films, and PET-MAD relaxed them, and then, with every mass set to 25 u, melted the middle of the stack at 5000 K, held it at 3200 K for 4.5 ps, cooled it to 1400 K in 9 ps and then to 100 K, and relaxed it. r²SCAN in our DFT code at 500 eV (PAW, Γ point, dipole correction) then relaxed it for up to 12 steps, towards 0.12 eV/Å. Atoms tagged 0 stayed where the potentials put them, and those tagged 2 moved as one body. The undoped stacks' and crystalline oxides' values were calculated beforehand in our DFT code, with the same PAW files. A threshold shift is the vacuum step of a blank, which is the same stack with a layer of HfO₂, less this stack's. The learned potential is poor for open 4f shells, so it melted Y in place of Dy, and only the DFT relaxation tells the two apart. There Dy is trivalent, with its 4f electrons held in the core, so their levels are left out of the gap.", "check_against_measurements": "This method missed its check: for six elements, differences between mean shifts were 0.32 V off, where 0.25 was allowed and predicting no change gives 0.44. That supports a large change's direction, and not its size. The other quantities are unchecked. Measured with Dy alone, in other stacks: about −0.25 V from a 1 nm cap, of which an unknown share reached the interface (Van Elshocht et al., Journal of Vacuum Science and Technology B 27, 209, 2009). Measured with Ti alone, in other stacks: about +0.25 V for 1 nm of its oxide (Maeng et al., Applied Physics Letters 96, 082905, 2010).", "limits": "There is no silicon channel, gate metal or fixed charge, and the layer was put at the interface by hand. The potentials have no explicit long-range electrostatics. PET-MAD's energies favour large dipoles more than r²SCAN's do, so it probably exaggerates differences between layers. The slab's free faces can set its gap. The melt's height is fixed by an assumed volume for each oxide, which the added thickness mostly repeats.", "note": "This is one small glass. Its step scatters from glass to glass by 0.6 to 1.2 V, depending on the layer, so only the mean of many is a prediction. A state's shares are as our DFT code divides it among the atoms, and another division would give other shares.", "caution": "Some of these results are doubtful; see the notes after them.", "zero_of_the_shifts": "The blank only adds HfO₂ to HfO₂, which should shift nothing, yet its vacuum step lies 0.26 ± 0.05 V from that of the stack with no layer, for an unknown cause. So the zero of these shifts is unsure by about that much, and those from the blank were mostly more negative than the measured ones. This layer's mean shift is negative from the blank and positive from the stack with no layer, so the calculation doesn't show which way it moves a threshold.", "threshold_shift_of_all_cells_V": {"mean": -0.011, "standard_error": 0.064, "cells": 127, "mean_from_the_stack_with_no_layer": 0.257}, "r2SCAN": {"vacuum_step_hafnia_less_silica_eV": -1.689, "slab_gap_eV": 3.423, "highest_filled_state_shares": {"O": 0.94, "Si": 0.0, "Hf": 0.02, "Ti": 0.02, "Dy": 0.02}, "lowest_empty_state_shares": {"O": 0.19, "Si": 0.01, "Hf": 0.03, "Ti": 0.76, "Dy": 0.01}, "threshold_shift_V": -0.697, "largest_force_left_eV_per_angstrom": 0.112, "dopants": {"Dy": {"effective_coordination_number": 4.94, "oxygen_bond_angstrom": 2.245, "share_of_its_oxygens_on_Si": 0.11, "share_of_its_oxygens_on_Hf": 0.89}, "Ti": {"effective_coordination_number": 4.09, "oxygen_bond_angstrom": 1.837, "share_of_its_oxygens_on_Si": 0.35, "share_of_its_oxygens_on_Hf": 0.52}}, "Si_O_Si_bridges": 43, "oxygens_on_one_Si": 10, "O_O_bonds": 0}, "structure_from_the_learned_potentials": {"cell_angstrom": [10.5, 10.5, 29.0], "elements": "O Si Si Si O O O Si O O O Si Si O Si O Si Si Si O Si O O Si O O O Si Si O O O O O Si O O Si O O Si O O O O Si O O Si O O O O Si O Si O O O Si Si O O Si O O O O O O O O Hf O O Hf O O O O Hf O O Hf Hf O Hf O O O Hf O Hf O O O O O Hf O Hf O O O Hf O O Hf O O Hf Hf O O Hf O O O O Hf Hf O O O O Hf O Hf O O Hf O O O Hf O O O Hf O Hf O O Hf Ti O O O O O Dy O Ti O O Dy Ti Ti O O O Ti O O O Ti O", "tags": "11100011111001000110111001011001110001011000001100101011000001110010000121212211121221122211111221212111221211112122221122111122221211222222112111111111111111111111111", "positions_angstrom": [[0.901, 4.239, 14.36], [4.338, 4.195, 11.36], [6.353, 7.457, 9.105], [1.159, 3.825, 5.931], [6.919, 7.622, 5.946], [6.469, 1.469, 6.168], [9.997, 4.086, 9.809], [8.71, 3.59, 10.693], [9.844, 0.144, 12.748], [7.639, 0.532, 11.152], [7.305, 2.438, 13.834], [8.874, 3.632, 6.256], [10.361, 4.846, 8.431], [5.574, 3.192, 11.758], [3.841, 4.795, 5.734], [1.033, 4.197, 7.517], [7.846, 0.888, 6.845], [7.084, 1.246, 9.788], [4.634, 9.951, 9.907], [4.77, 3.497, 5.336], [7.915, 6.418, 11.493], [9.87, 0.824, 10.054], [0.82, 5.417, 11.718], [8.081, 8.376, 6.83], [1.217, 0.791, 8.167], [8.216, 4.834, 11.603], [1.856, 8.238, 7.348], [8.339, 2.683, 15.185], [0.538, 10.469, 9.377], [8.982, 2.022, 6.55], [10.392, 9.069, 8.8], [4.788, 5.718, 11.776], [5.477, 8.568, 9.867], [8.098, 7.1, 15.229], [2.26, 1.358, 7.065], [3.602, 4.779, 7.334], [3.718, 9.927, 8.558], [9.18, 0.929, 11.521], [2.317, 4.683, 5.142], [7.539, 2.831, 9.844], [5.854, 3.033, 13.34], [7.567, 8.204, 8.39], [1.594, 2.268, 5.916], [10.159, 4.002, 5.304], [4.715, 6.122, 5.413], [6.066, 3.047, 6.219], [3.145, 3.904, 12.38], [5.514, 0.822, 9.778], [0.318, 7.854, 7.824], [0.245, 6.421, 8.597], [1.566, 10.313, 10.594], [8.157, 9.908, 6.289], [7.486, 1.664, 16.157], [4.162, 3.597, 8.276], [9.193, 2.54, 11.809], [5.568, 5.942, 13.167], [7.372, 3.883, 5.694], [3.384, 2.216, 7.877], [7.768, 0.681, 8.431], [3.17, 9.232, 7.182], [5.41, 7.195, 6.423], [4.01, 4.027, 9.81], [7.0, 6.467, 10.172], [2.353, 9.673, 11.854], [5.585, 6.609, 7.938], [2.811, 0.039, 6.288], [3.897, 9.922, 11.359], [9.612, 7.793, 6.703], [8.996, 4.578, 7.579], [4.389, 8.449, 6.491], [5.712, 3.369, 7.79], [5.082, 6.897, 14.369], [4.202, 10.449, 23.429], [6.962, 5.266, 20.302], [5.674, 10.45, 22.044], [8.48, 0.213, 19.749], [2.909, 8.706, 23.801], [8.194, 6.948, 21.85], [6.859, 1.616, 20.205], [2.132, 8.727, 20.122], [5.788, 1.379, 18.247], [8.197, 3.449, 21.851], [3.035, 8.023, 15.551], [4.202, 3.45, 23.432], [6.786, 5.202, 22.336], [7.364, 8.592, 20.104], [6.121, 0.789, 15.021], [5.669, 6.95, 22.042], [0.103, 1.699, 23.852], [0.102, 8.701, 23.855], [0.818, 8.768, 18.368], [2.553, 5.284, 16.0], [0.345, 3.374, 19.175], [1.636, 4.99, 20.18], [5.892, 8.306, 16.42], [2.948, 10.45, 21.844], [5.35, 8.698, 23.857], [7.594, 6.785, 17.943], [9.454, 3.449, 23.432], [10.23, 6.04, 16.674], [1.535, 5.204, 22.33], [2.045, 10.257, 13.368], [10.137, 10.183, 19.018], [2.267, 10.318, 17.974], [1.539, 1.701, 22.329], [0.418, 6.953, 22.039], [4.634, 7.349, 18.699], [6.789, 1.7, 22.337], [6.494, 3.224, 18.153], [4.201, 1.973, 19.423], [1.26, 6.983, 15.704], [2.955, 6.691, 19.68], [5.674, 3.45, 22.045], [2.104, 7.05, 17.94], [1.538, 8.702, 22.328], [0.423, 10.451, 22.038], [0.1, 5.201, 23.855], [5.347, 5.201, 23.858], [0.431, 7.122, 13.928], [7.682, 3.506, 19.686], [9.452, 6.95, 23.432], [8.2, 10.444, 21.852], [4.147, 4.997, 19.619], [10.404, 3.229, 17.278], [5.747, 4.532, 13.951], [3.051, 0.214, 19.71], [2.946, 3.452, 21.848], [9.456, 10.447, 23.431], [8.16, 5.202, 23.806], [8.163, 1.702, 23.807], [8.5, 6.66, 19.76], [2.906, 5.206, 23.801], [7.25, 10.409, 18.163], [1.69, 1.865, 20.203], [6.787, 8.7, 22.335], [2.942, 6.959, 21.846], [0.421, 3.452, 22.04], [2.91, 1.703, 23.8], [4.199, 6.952, 23.43], [5.35, 1.7, 23.858], [6.161, 8.602, 18.451], [4.879, 10.04, 19.141], [8.16, 8.699, 23.808], [1.476, 3.473, 16.166], [6.609, 7.994, 14.772], [1.118, 2.182, 12.473], [1.777, 1.63, 15.346], [0.705, 8.846, 16.359], [9.202, 7.357, 11.527], [8.225, 4.211, 15.695], [2.659, 10.154, 15.838], [1.916, 8.113, 11.784], [0.608, 1.142, 13.765], [4.88, 1.933, 13.992], [9.737, 2.054, 14.741], [4.18, 6.6, 16.572], [8.519, 5.875, 16.479], [3.2, 3.542, 19.781], [6.669, 9.642, 14.109], [9.292, 2.125, 19.637], [6.939, 6.77, 12.788], [1.366, 3.989, 12.695], [10.162, 7.496, 19.361], [9.314, 4.759, 19.346], [4.824, 0.655, 16.512], [0.445, 7.106, 12.174], [2.258, 3.442, 18.158]]}, "structure_after_r2SCAN": {"cell_angstrom": [10.5, 10.5, 29.0], "elements": "O Si Si Si O O O Si O O O Si Si O Si O Si Si Si O Si O O Si O O O Si Si O O O O O Si O O Si O O Si O O O O Si O O Si O O O O Si O Si O O O Si Si O O Si O O O O O O O O Hf O O Hf O O O O Hf O O Hf Hf O Hf O O O Hf O Hf O O O O O Hf O Hf O O O Hf O O Hf O O Hf Hf O O Hf O O O O Hf Hf O O O O Hf O Hf O O Hf O O O Hf O O O Hf O Hf O O Hf Ti O O O O O Dy O Ti O O Dy Ti Ti O O O Ti O O O Ti O", "tags": "11100011111001000110111001011001110001011000001100101011000001110010000121212211121221122211111221212111221211112122221122111122221211222222112111111111111111111111111", "positions_angstrom": [[1.104, 4.102, 14.502], [4.446, 3.996, 11.396], [6.375, 7.432, 9.11], [1.159, 3.825, 5.931], [6.919, 7.622, 5.946], [6.469, 1.469, 6.168], [10.03, 4.059, 9.795], [8.78, 3.528, 10.699], [9.885, 0.04, 12.721], [7.696, 0.496, 11.163], [7.444, 2.102, 13.838], [8.874, 3.632, 6.256], [10.361, 4.846, 8.431], [5.621, 2.915, 11.78], [3.841, 4.795, 5.734], [1.033, 4.197, 7.517], [7.846, 0.888, 6.845], [7.112, 1.208, 9.81], [4.652, 9.913, 9.892], [4.77, 3.497, 5.336], [8.0, 6.345, 11.496], [9.925, 0.83, 10.062], [0.882, 5.158, 11.767], [8.081, 8.376, 6.83], [1.217, 0.791, 8.167], [8.237, 4.755, 11.587], [1.856, 8.238, 7.348], [8.486, 2.3, 15.189], [0.558, 10.447, 9.371], [8.982, 2.022, 6.55], [10.392, 9.069, 8.8], [4.975, 5.488, 11.827], [5.477, 8.525, 9.858], [8.313, 6.735, 15.288], [2.26, 1.358, 7.065], [3.602, 4.779, 7.334], [3.718, 9.927, 8.558], [9.239, 0.887, 11.531], [2.317, 4.683, 5.142], [7.586, 2.784, 9.879], [6.001, 2.744, 13.35], [7.567, 8.204, 8.39], [1.594, 2.268, 5.916], [10.159, 4.002, 5.304], [4.715, 6.122, 5.413], [6.066, 3.047, 6.219], [3.242, 3.766, 12.423], [5.546, 0.771, 9.797], [0.318, 7.854, 7.824], [0.245, 6.421, 8.597], [1.562, 10.18, 10.587], [8.157, 9.908, 6.289], [7.728, 1.17, 16.108], [4.162, 3.597, 8.276], [9.305, 2.5, 11.828], [5.778, 5.681, 13.206], [7.372, 3.883, 5.694], [3.384, 2.216, 7.877], [7.768, 0.681, 8.431], [3.17, 9.232, 7.182], [5.41, 7.195, 6.423], [4.065, 3.94, 9.842], [7.066, 6.489, 10.197], [2.383, 9.462, 11.776], [5.585, 6.609, 7.938], [2.811, 0.039, 6.288], [3.907, 9.847, 11.336], [9.612, 7.793, 6.703], [8.996, 4.578, 7.579], [4.389, 8.449, 6.491], [5.712, 3.369, 7.79], [5.275, 6.544, 14.467], [4.488, 9.754, 23.527], [7.23, 4.578, 20.391], [5.96, 9.755, 22.142], [8.731, -0.469, 19.841], [3.195, 8.012, 23.899], [8.48, 6.253, 21.947], [7.126, 0.939, 20.322], [2.383, 8.038, 20.224], [6.006, 0.71, 18.36], [8.484, 2.754, 21.949], [3.169, 7.504, 15.571], [4.488, 2.755, 23.529], [7.072, 4.507, 22.433], [7.639, 7.932, 20.215], [6.213, 0.482, 15.056], [5.955, 6.256, 22.14], [0.389, 1.004, 23.95], [0.388, 8.006, 23.952], [1.053, 8.041, 18.463], [2.835, 4.74, 16.094], [0.598, 2.72, 19.265], [1.912, 4.296, 20.268], [6.093, 7.79, 16.558], [3.235, 9.756, 21.941], [5.636, 8.003, 23.955], [7.854, 6.215, 18.036], [9.74, 2.754, 23.53], [10.439, 5.552, 16.717], [1.822, 4.509, 22.428], [2.05, 9.921, 13.32], [10.39, 9.446, 19.166], [2.493, 9.627, 18.065], [1.825, 1.007, 22.426], [0.704, 6.258, 22.137], [4.911, 6.686, 18.819], [7.075, 1.005, 22.435], [6.765, 2.519, 18.263], [4.428, 1.286, 19.532], [1.464, 6.37, 15.64], [3.235, 6.022, 19.77], [5.96, 2.756, 22.142], [2.418, 6.424, 18.023], [1.824, 8.007, 22.425], [0.709, 9.756, 22.136], [0.386, 4.506, 23.952], [5.633, 4.506, 23.955], [0.677, 6.889, 13.903], [7.953, 2.815, 19.785], [9.738, 6.255, 23.529], [8.486, 9.749, 21.949], [4.404, 4.316, 19.708], [10.628, 2.755, 17.374], [6.031, 4.256, 13.923], [3.276, -0.471, 19.804], [3.233, 2.757, 21.945], [9.743, 9.753, 23.528], [8.446, 4.507, 23.903], [8.449, 1.007, 23.904], [8.758, 5.977, 19.86], [3.193, 4.511, 23.899], [7.502, 9.773, 18.251], [1.947, 1.183, 20.287], [7.073, 8.005, 22.432], [3.228, 6.264, 21.943], [0.707, 2.757, 22.137], [3.196, 1.008, 23.898], [4.485, 6.257, 23.528], [5.636, 1.005, 23.955], [6.419, 7.961, 18.57], [5.11, 9.376, 19.227], [8.446, 8.004, 23.905], [1.676, 2.992, 16.24], [6.793, 7.636, 14.884], [1.277, 1.98, 12.545], [1.918, 1.17, 15.383], [0.887, 8.206, 16.455], [9.334, 7.214, 11.556], [8.321, 3.799, 15.774], [2.647, 9.589, 15.926], [2.014, 7.887, 11.621], [0.752, 0.848, 13.756], [5.0, 1.715, 14.07], [9.955, 1.851, 14.759], [4.368, 6.147, 16.648], [8.716, 5.458, 16.498], [3.451, 2.87, 19.843], [6.717, 9.29, 14.226], [9.562, 1.437, 19.673], [7.073, 6.63, 12.842], [1.47, 3.786, 12.798], [10.457, 6.742, 19.474], [9.586, 4.089, 19.512], [5.022, 0.194, 16.594], [0.58, 6.882, 12.152], [2.508, 2.785, 18.198]]}, "notes_on_the_results": {"known_limit": "Where our DFT code holds a lanthanide's 4f shell in the core, it uses pslibrary's PAW files with an added f projector. That projector was set by agreement with VASP, so a repeat in VASP isn't wholly independent. "}, "run_times": ["melt and quench of 2 cells with the learned potential PET-MAD, 64 runs (167 atoms): 2,048 to 5,146 s each on 4 vCPUs (AMD EPYC, Intel Xeon).", "r²SCAN relaxation in our DFT code, 127 runs (167 atoms): 100 to 1,174 s each on 16 vCPUs (AMD EPYC, Intel Xeon).", "HSE06 single point in our DFT code, 4 runs (167 atoms): 507 to 1,115 s each on 16 vCPUs (AMD EPYC, Intel Xeon)."]}